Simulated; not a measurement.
{"formula": "KAg2RhCl8", "space_group": "P-1", "property": "magnetic ground state among collinear orders", "method": {"name": "r²SCAN+rVV10", "program": "dft", "known_error": "On insulators without a U in our tests, it told rightly whether a magnet has a net moment or is an antiferromagnet in 124 of 135, missed measured ordered moments by 0.4 μB on average, and gave an order to 9 of 22 that really have none. Its competing phases and elements may have used any of our builds. Put on one zero, their energies agreed within 0.13 meV per atom in nine of ten, but about one magnetic run in fifty ended in another state."}, "notes": ["The moments are spins alone, and a site's is that within a sphere whose radius is about 0.4 of its atom's shortest bond.", "A label such as Cl1 counts that element's sites, in the structure's order."], "caution": "Some of these results are doubtful; see the notes after them.", "structure": {"cell": {"a": 6.296, "b": 6.403, "c": 8.334, "alpha": 73.65, "beta": 64.75, "gamma": 69.45}, "sites": [["K", "1a", 0, 0, 0], ["Ag", "2i", 0.4582, 0.3996, 0.2482], ["Rh", "1b", 0, 0, 0.5], ["Cl", "2i", 0.1998, 0.6834, 0.6508], ["Cl", "2i", 0.1963, 0.2225, 0.536], ["Cl", "2i", 0.2323, 0.4843, 0.0482], ["Cl", "2i", 0.3258, 0.9043, 0.2323]], "relaxed_in": "r²SCAN+rVV10", "starting_structure": "a calculated one from the Alexandria database"}, "values": {"magnetic_order": "antiferromagnetic", "kind_of_order_is_decided_in_this_method": true, "net_moment_μB_per_formula_unit": 0.0, "site_moments_μB": {"Ag": [0.25, -0.25], "Cl1": [0.07, -0.07], "Cl2": [0.06, -0.06], "Cl3": [0.21, -0.21]}, "list_of_orders": [{"order": "the ground state's order (spins opposed in none of the Ag–Ag pairs at 3.80 Å, all at 5.05 Å and none at 5.47 Å)", "energy_meV_per_magnetic_atom": -20}, {"order": "spins opposed in none of the Ag–Ag pairs at 3.80 Å, none at 5.05 Å and all at 5.47 Å", "energy_meV_per_magnetic_atom": -19.9}, {"order": "spins opposed in all of the Ag–Ag pairs at 3.80 Å, none of the Ag–Rh pairs at 4.38 Å, none of the Ag–Ag pairs at 5.05 Å and none at 5.47 Å (0.2 μB on Rh)", "energy_meV_per_magnetic_atom": -17.0}, {"order": "parallel spins (0.2 μB on Rh)", "energy_meV_per_magnetic_atom": 0}]}, "ground_state": {"method": "r²SCAN+rVV10", "program": "dft", "energy_above_hull_meV_per_atom": 71}, "notes_on_the_results": {"notes": ["By their coarse meshes of k-points, the list's energies can be several meV off.", "The crystal's relaxation moved far from the starting structure.", "Spins are parallel out to 3.83 Å, and opposed in all of the Ag–Ag pairs at 4.99 Å and in none at 5.45 Å. The spins form (101) layers 2.3 to 3.2 Å apart, two up and two down.", "This is the lowest state found from 23 collinear starts. The list's distances and energies, per Ag, are from rougher runs with fewer k-points, on the structure relaxed from parallel spins. With the two compared states relaxed and with the full k-points, this state lies 26 meV per Ag below parallel spins. The list leaves out further states, from −16.7 up.", "In r²SCAN+rVV10, a gap as narrow as this crystal's is often half the real one, or less."]}}